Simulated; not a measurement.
{"formula": "GaO", "space_group": "Imm2", "property": "band gap under pressure", "method": {"name": "r²SCAN, from cells of slightly less and more volume with the shape and atoms relaxed, at 0 K", "program": "dft", "known_error": "In our tests of r²SCAN on nine mostly stiff crystals without moments, the gap's dE/d ln V was on average 1.0 eV from the measured one and its dE/dP 7 meV per GPa, though a soft crystal's error per GPa can be many times that."}, "notes": ["The remaining notes are on the crystal's structure and ground state.", "The crystal lies 37 meV per atom above another structure of this formula, one from our own calculations in space group Pbca.", "The gap in r²SCAN is typically 20 to 30% too narrow, by our tests."], "values": {"gap_slope_with_pressure_meV_per_GPa": 107, "gap_slope_with_log_volume_eV": -7.96, "least_direct_gap_slope_with_log_volume_eV": -8.16, "hydrostatic_bulk_modulus_GPa": 74.1}, "structure": {"cell": {"a": 3.082, "b": 8.15, "c": 4.87}, "sites": [["Ga", "4d", 0, 0.1488, 0], ["O", "4d", 0, 0.2507, 0.3504]], "relaxed_in": "r²SCAN", "starting_structure": "a calculated one from the Alexandria database"}, "ground_state": {"method": "r²SCAN", "program": "dft", "energy_above_hull_meV_per_atom": 37, "band_gap_eV": 2.09, "magnetic_order": "none"}, "notes_on_the_results": {"notes": ["With 2% less and more volume (steps of 0.02 in ln V), and the shape and atoms relaxed, the pressure changes by +1.42 and −1.54 GPa, which is a bulk modulus of 74.1 GPa. Each 1% of volume changes a by 0.18%, b by 0.47% and c by 0.35%.", "The r²SCAN gap changes by +156 meV when squeezed and by −162 meV when stretched, so dE/d ln V is −7.96 eV and dE/dP is 107.4 meV per GPa.", "The least direct gap changes by +161 meV when squeezed and by −166 meV when stretched, so its dE/d ln V is −8.16 eV and its dE/dP is 110.1 meV per GPa."]}, "run_times": {"this_property": ["r²SCAN relaxation in a fixed cell, 8 runs (4 atoms, 648 k-points): from 11 s (1 step) to 21 s (5 steps) on 4 vCPUs (AMD EPYC), summing to 2.2 min.", "r²SCAN single point with band energies, 3 runs (4 atoms, bands at 79 k-points): from 7 s (160 k-points) to 8 s (135 k-points) on 4 vCPUs (AMD EPYC), summing to 23 s.", "Together these used 10 vCPU-minutes."]}}